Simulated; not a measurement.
{"formula": "Rb(HF)(H2PO4)", "space_group": "Pna2_1", "property": "dielectric response", "method": {"name": "r²SCAN perturbation theory, at 0 K", "program": "dft"}, "notes": ["Any group that turns in the real crystal, and would add to the static permittivity, is held here in one orientation.", "The indices and the reflectance, at normal incidence, hold well below the gap and above the vibrations, and the polarisability is by Clausius and Mossotti's relation. A single permittivity is a mean over directions, and the single index and the reflectance follow from the mean electronic permittivity. The principal indices are listed lowest first, and the birefringence is their spread.", "Tensors have x along a and y in the plane of a and b, and a Born tensor is that of the atom at its site's listed position, with a row for each direction of the field. An element's sites are numbered in the structure's order.", "The listed frequencies are harmonic, at Γ and transverse, with each degenerate set given once. Stability away from Γ wasn't calculated.", "The static permittivity is for a cell that keeps its shape, so it leaves out any part from a piezoelectric strain.", "The remaining notes are on the crystal's structure and ground state.", "The gap in r²SCAN is typically 20 to 30% too narrow, by our tests."], "caution": "Some of these results are doubtful; see the notes after them.", "values": {"static_permittivity": 5.88, "electronic_permittivity": 2.15, "ionic_permittivity": 3.73, "refractive_index": 1.47, "principal_refractive_indices": [1.445, 1.473, 1.485], "birefringence": 0.039, "reflectance_below_the_gap": 0.036, "electronic_polarisability_Å3_per_formula_unit": 8.29, "static_permittivity_tensor": [[6.37, 0, 0], [0, 6.57, 0], [0, 0, 4.69]], "electronic_permittivity_tensor": [[2.17, 0, 0], [0, 2.2, 0], [0, 0, 2.09]], "born_charges_e": [{"site": "Rb", "mean": 1.24, "tensor": [[1.19, 0.01, -0.04], [0.03, 1.2, 0.07], [-0.02, 0.06, 1.32]]}, {"site": "H1", "mean": 0.85, "tensor": [[0.33, 0.16, -0.06], [0.17, 1.85, -0.55], [-0.04, -0.26, 0.38]]}, {"site": "H2", "mean": 0.95, "tensor": [[0.78, -0.56, -0.43], [-0.56, 1.22, 0.62], [-0.52, 0.72, 0.86]]}, {"site": "H3", "mean": 0.86, "tensor": [[1.89, 0.06, -0.57], [0.26, 0.32, -0.08], [-0.28, 0, 0.38]]}, {"site": "P", "mean": 3.28, "tensor": [[3.34, -0.19, -0.22], [-0.08, 3.49, 0.09], [0.02, -0.02, 3.0]]}, {"site": "O1", "mean": -1.52, "tensor": [[-1.23, 0.36, 0.33], [0.34, -1.48, -0.51], [0.41, -0.53, -1.85]]}, {"site": "O2", "mean": -1.46, "tensor": [[-1.05, -0.32, -0.19], [-0.4, -2.26, -0.2], [-0.2, -0.21, -1.09]]}, {"site": "O3", "mean": -1.48, "tensor": [[-2.34, -0.26, -0.24], [-0.35, -0.99, -0.13], [-0.24, -0.16, -1.11]]}, {"site": "O4", "mean": -1.72, "tensor": [[-1.98, 0.52, -0.14], [0.56, -2.17, 0.22], [-0.1, 0.11, -1.0]]}, {"site": "F", "mean": -1.0, "tensor": [[-0.93, 0.3, 0.26], [0.31, -1.15, -0.37], [0.3, -0.39, -0.91]]}], "infrared_active_frequencies_cm-1": [31, 38, 45, 47, 51, 51, 55, 62, 66, 70, 75, 83, 90, 93, 94, 95, 97, 100, 108, 109, 111, 116, 121, 125, 136, 137, 161, 182, 182, 256, 317, 334, 342, 375, 379, 387, 396, 415, 415, 491, 491, 505, 532, 533, 539, 548, 549, 566, 877, 896, 896, 910, 930, 936, 939, 940, 960, 976, 978, 980, 1003, 1008, 1064, 1077, 1081, 1089, 1106, 1107, 1117, 1137, 1150, 1170, 1228, 1229, 1247, 1261, 1276, 1306, 2299, 2330, 2353, 2607, 2607, 2680, 2762, 2774, 2833], "permittivity_that_each_adds": [0.08, 0.32, 0.07, 0.02, 0.02, 0.0, 0.04, 0.0, 0.15, 0.01, 0.2, 0.04, 0.05, 0.04, 0.02, 0.33, 0.33, 0.05, 0.01, 0.01, 0.03, 0.05, 0.29, 0.0, 0.01, 0.09, 0.11, 0.0, 0.05, 0.05, 0.05, 0.03, 0.05, 0.02, 0.0, 0.0, 0.08, 0.0, 0.04, 0.0, 0.12, 0.04, 0.0, 0.0, 0.01, 0.02, 0.0, 0.02, 0.0, 0.0, 0.03, 0.0, 0.01, 0.01, 0.0, 0.02, 0.11, 0.0, 0.0, 0.02, 0.01, 0.08, 0.01, 0.01, 0.01, 0.01, 0.01, 0.0, 0.01, 0.05, 0.02, 0.01, 0.0, 0.01, 0.0, 0.0, 0.02, 0.0, 0.03, 0.05, 0.02, 0.0, 0.05, 0.06, 0.01, 0.02, 0.01], "other_optical_frequencies_cm-1": [32, 52, 58, 62, 77, 93, 98, 103, 124, 164, 256, 321, 387, 395, 505, 536, 567, 881, 909, 960, 979, 1070, 1081, 1114, 1138, 1253, 1256, 2320, 2683, 2853], "highest_polar_longitudinal_frequency_cm-1": 2883}, "structure": {"cell": {"a": 9.032, "b": 4.628, "c": 11.954}, "sites": [["Rb", "4a", 0.1544, 0.1307, 0], ["H", "4a", 0.1025, 0.8644, 0.2923], ["H", "4a", 0.1027, 0.2493, 0.595], ["H", "4a", 0.214, 0.6801, 0.7909], ["P", "4a", 0.0222, 0.4221, 0.2552], ["O", "4a", 0.0249, 0.4695, 0.6421], ["O", "4a", 0.0988, 0.6645, 0.3273], ["O", "4a", 0.1135, 0.673, 0.8292], ["O", "4a", 0.1287, 0.1684, 0.2474], ["F", "4a", 0.1579, 0.0996, 0.5492]], "relaxed_in": "r²SCAN", "starting_structure": "a measured one from the Crystallography Open Database"}, "ground_state": {"method": "r²SCAN", "program": "dft", "energy_above_hull_meV_per_atom": 0, "magnetic_order": "none"}, "notes_on_the_results": {"notes": ["Of the 3.73 that the ions add to the mean permittivity, 0.33 comes from the vibration at 95 cm⁻¹ (kinetic energy 45% O, 26% Rb and 23% F), 0.33 from that at 97 cm⁻¹ (76% F and 16% Rb) and 0.32 from that at 38 cm⁻¹ (35% Rb, 31% F and 28% O). The polar vibrations' mean frequency, weighted by what each adds and taken over inverse squares, is 86 cm⁻¹. That leaves out those under 38 cm⁻¹, which together add only 0.08.", "The lowest optical vibration's kinetic energy is 41% Rb, 29% O, 16% F and 14% P, and the highest one's 93% H.", "A proton lies in a short hydrogen bond, which harmonic vibrations describe poorly."], "on_the_method": {"known_error": "In our tests against measurements, in r²SCAN, electronic permittivities of main-group and closed-shell compounds were typically 4% too high (65 crystals), and static ones under 20 were 4% off (85, mostly measured at room temperature), but no tested crystal was molecular or hydrogen-bonded."}}, "run_times": {"this_property": ["r²SCAN DFPT Γ-point phonons, permittivity and Born charges with their ground state (40 atoms, 24 k-points, further k-points of its own for the field's response): 2.4 min on 16 vCPUs (Intel Xeon)."]}}